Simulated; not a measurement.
{"series": "Ions by the loss of H from WH2Fₙ, in the gas", "what_changes": "the number of F ligands, n", "about": "These values are gathered from the members' own records, and the series may have further members that aren't given here. A pair of members is compared in the methods that have both. The methods disagree on it if two put it in opposite orders, each by more than any stated margin, and it's otherwise too close to tell if one is within that margin. Signs are counted likewise. A percentage is null where the mean size is within the margin. Agreement between methods doesn't show that they're right.", "quantities": [{"quantity": "the threshold at 0 K of dissociative attachment, with the electron on what is lost, in eV", "methods_and_checks": ["A threshold is the least energy that an electron has to bring for the parts at rest, with no barrier or resonance calculated, and a negative one means that the step gives out energy. Single points in PySCF, in a triple-zeta basis with diffuse functions (quadruple zeta for CCSD(T)), on ωB97X-D3(BJ) structures, with a shared spin–orbit shift and, unless the value is vertical, zero-point energy. A member may never have been made. Each ion has the lowest form that any start reached. Other isomers weren't searched for, and may lie lower. Thresholds of attachment aren't checked against measurements."], "members": [{"member": "e⁻ + WH2 → WH + H⁻", "ωB97M-V": 2.15, "PBE0-D3(BJ)": 2.17, "r²SCAN-D4": 2.16, "B2GP-PLYP-D3(BJ)": 2.32, "CCSD(T)": 2.09}, {"member": "e⁻ + WH2F → WHF + H⁻", "ωB97M-V": 2.31, "PBE0-D3(BJ)": 2.36, "r²SCAN-D4": 2.34, "B2GP-PLYP-D3(BJ)": 2.49, "CCSD(T)": 2.29}, {"member": "e⁻ + WH2F2 → WHF2 + H⁻", "note": "The singlet of WH2F2 lies too close to its triplet to be sure of its spin. The doublet of WHF2 lies too close to its quartet to be sure of its spin.", "ωB97M-V": 2.25, "PBE0-D3(BJ)": 2.29, "r²SCAN-D4": 2.33, "B2GP-PLYP-D3(BJ)": 2.42, "CCSD(T)": 2.22}, {"member": "e⁻ + WH2F3 → WHF3 + H⁻", "ωB97M-V": 1.35, "PBE0-D3(BJ)": 1.52, "r²SCAN-D4": 1.58, "B2GP-PLYP-D3(BJ)": 1.59, "CCSD(T)": 1.42}, {"member": "e⁻ + WH2F4 → WHF4 + H⁻", "ωB97M-V": 1.25, "PBE0-D3(BJ)": 1.48, "r²SCAN-D4": 1.58, "B2GP-PLYP-D3(BJ)": 1.53, "CCSD(T)": 1.36}], "agreement": {"margin": 0.05, "all methods": {"on_each_member's_sign": {"agree": 5, "disagree": 0}, "on_each_pair's_order": {"agree": 8, "disagree": 0, "too_close_to_tell": 2}}, "PBE0-D3(BJ) against ωB97M-V": {"on_each_member's_sign": {"agree": 5, "disagree": 0}, "on_each_pair's_order": {"agree": 9, "disagree": 0, "too_close_to_tell": 1}, "mean_difference": 0.102, "mean_absolute_difference_as_percent_of_the_mean_size": 5.5, "mean_absolute_difference_in_changes_between_members_as_percent_of_their_mean_size": 18.2}, "r²SCAN-D4 against ωB97M-V": {"on_each_member's_sign": {"agree": 5, "disagree": 0}, "on_each_pair's_order": {"agree": 8, "disagree": 0, "too_close_to_tell": 2}, "mean_difference": 0.136, "mean_absolute_difference_as_percent_of_the_mean_size": 7.3, "mean_absolute_difference_in_changes_between_members_as_percent_of_their_mean_size": 27.8}, "B2GP-PLYP-D3(BJ) against ωB97M-V": {"on_each_member's_sign": {"agree": 5, "disagree": 0}, "on_each_pair's_order": {"agree": 10, "disagree": 0}, "mean_difference": 0.208, "mean_absolute_difference_as_percent_of_the_mean_size": 11.2, "mean_absolute_difference_in_changes_between_members_as_percent_of_their_mean_size": 9.6}, "CCSD(T) against ωB97M-V": {"on_each_member's_sign": {"agree": 5, "disagree": 0}, "on_each_pair's_order": {"agree": 10, "disagree": 0}, "mean_difference": 0.014, "mean_absolute_difference_as_percent_of_the_mean_size": 3.1, "mean_absolute_difference_in_changes_between_members_as_percent_of_their_mean_size": 14.6}}}, {"quantity": "the threshold at 0 K of dissociative ionisation, in eV", "methods_and_checks": ["A threshold is the least energy that an electron has to bring for the parts at rest, with no barrier or resonance calculated, and a negative one means that the step gives out energy. Single points in PySCF, in a triple-zeta basis with diffuse functions (quadruple zeta for CCSD(T)), on ωB97X-D3(BJ) structures, with a shared spin–orbit shift and, unless the value is vertical, zero-point energy. A member may never have been made. Each ion has the lowest form that any start reached. Other isomers weren't searched for, and may lie lower. The check that follows covers only the members that are marked as within it. On 16 measured thresholds of dissociative ionisation (of halomethanes, three hydrides and three carbonyls), ωB97M-V is off by a mean of 0.25 eV (2.1%), which passes the limit of 3% that was set beforehand, as do its trends."], "members": [{"member": "e⁻ + WH2 → WH⁺ + H + 2 e⁻", "ωB97M-V": 10.83, "PBE0-D3(BJ)": 10.88, "r²SCAN-D4": 11.04, "B2GP-PLYP-D3(BJ)": 10.73, "CCSD(T)": 10.79}, {"member": "e⁻ + WH2F → WHF⁺ + H + 2 e⁻", "ωB97M-V": 11.33, "PBE0-D3(BJ)": 11.29, "r²SCAN-D4": 11.35, "B2GP-PLYP-D3(BJ)": 11.24, "CCSD(T)": 11.31}, {"member": "e⁻ + WH2F2 → WHF2⁺ + H + 2 e⁻", "note": "The singlet of WH2F2 lies too close to its triplet to be sure of its spin.", "ωB97M-V": 11.22, "PBE0-D3(BJ)": 11.1, "r²SCAN-D4": 11.13, "B2GP-PLYP-D3(BJ)": 11.07, "CCSD(T)": 11.13}, {"member": "e⁻ + WH2F3 → WHF3⁺ + H + 2 e⁻", "ωB97M-V": 10.78, "PBE0-D3(BJ)": 10.71, "r²SCAN-D4": 10.72, "B2GP-PLYP-D3(BJ)": 10.69, "CCSD(T)": 10.8}, {"member": "e⁻ + WH2F4 → WHF4⁺ + H + 2 e⁻", "ωB97M-V": 11.06, "PBE0-D3(BJ)": 10.94, "r²SCAN-D4": 10.93, "B2GP-PLYP-D3(BJ)": 10.93, "CCSD(T)": 11.06}], "agreement": {"margin": 0.05, "all methods": {"on_each_member's_sign": {"agree": 5, "disagree": 0}, "on_each_pair's_order": {"agree": 8, "disagree": 1, "too_close_to_tell": 1}}, "PBE0-D3(BJ) against ωB97M-V": {"on_each_member's_sign": {"agree": 5, "disagree": 0}, "on_each_pair's_order": {"agree": 9, "disagree": 0, "too_close_to_tell": 1}, "mean_difference": -0.06, "mean_absolute_difference_as_percent_of_the_mean_size": 0.7, "mean_absolute_difference_in_changes_between_members_as_percent_of_their_mean_size": 28.2}, "r²SCAN-D4 against ωB97M-V": {"on_each_member's_sign": {"agree": 5, "disagree": 0}, "on_each_pair's_order": {"agree": 8, "disagree": 1, "too_close_to_tell": 1}, "mean_difference": -0.01, "mean_absolute_difference_as_percent_of_the_mean_size": 0.9, "mean_absolute_difference_in_changes_between_members_as_percent_of_their_mean_size": 53.0}, "B2GP-PLYP-D3(BJ) against ωB97M-V": {"on_each_member's_sign": {"agree": 5, "disagree": 0}, "on_each_pair's_order": {"agree": 9, "disagree": 0, "too_close_to_tell": 1}, "mean_difference": -0.112, "mean_absolute_difference_as_percent_of_the_mean_size": 1.0, "mean_absolute_difference_in_changes_between_members_as_percent_of_their_mean_size": 10.7}, "CCSD(T) against ωB97M-V": {"on_each_member's_sign": {"agree": 5, "disagree": 0}, "on_each_pair's_order": {"agree": 9, "disagree": 0, "too_close_to_tell": 1}, "mean_difference": -0.026, "mean_absolute_difference_as_percent_of_the_mean_size": 0.3, "mean_absolute_difference_in_changes_between_members_as_percent_of_their_mean_size": 17.4}}}, {"quantity": "the threshold at 0 K of dissociative attachment, with the electron on what remains, in eV", "methods_and_checks": ["A threshold is the least energy that an electron has to bring for the parts at rest, with no barrier or resonance calculated, and a negative one means that the step gives out energy. Single points in PySCF, in a triple-zeta basis with diffuse functions (quadruple zeta for CCSD(T)), on ωB97X-D3(BJ) structures, with a shared spin–orbit shift and, unless the value is vertical, zero-point energy. A member may never have been made. Each ion has the lowest form that any start reached. Other isomers weren't searched for, and may lie lower. Thresholds of attachment aren't checked against measurements."], "members": [{"member": "e⁻ + WH2 → WH⁻ + H", "note": "In the reference determinant of B2GP-PLYP-D3(BJ), WH⁻ is a mixture of spins (⟨S²⟩ is 6.48, against 6.00 for a pure quintet), which makes B2GP-PLYP-D3(BJ) less sure.", "ωB97M-V": 1.92, "PBE0-D3(BJ)": 2.01, "r²SCAN-D4": 2.09, "B2GP-PLYP-D3(BJ)": 1.99, "CCSD(T)": 1.8}, {"member": "e⁻ + WH2F → WHF⁻ + H", "note": "The methods disagree on the spin of WHF⁻: the sextet is lower in PBE0-D3(BJ) and r²SCAN-D4, by up to 0.13 eV. The relaxed WHF⁻ is taken as the quartet in every method.", "ωB97M-V": 1.82, "PBE0-D3(BJ)": 1.94, "r²SCAN-D4": 2.09, "B2GP-PLYP-D3(BJ)": 1.88, "CCSD(T)": 1.76}, {"member": "e⁻ + WH2F2 → WHF2⁻ + H", "note": "The singlet of WH2F2 lies too close to its triplet to be sure of its spin. The singlet of WHF2⁻ lies too close to its triplet to be sure of its spin.", "ωB97M-V": 1.82, "PBE0-D3(BJ)": 1.86, "r²SCAN-D4": 1.96, "B2GP-PLYP-D3(BJ)": 1.76, "CCSD(T)": 1.71}, {"member": "e⁻ + WH2F3 → WHF3⁻ + H", "note": "The methods disagree on the spin of WHF3⁻: the quartet is lower in PBE0-D3(BJ), by up to 0.02 eV. The relaxed WHF3⁻ is taken as the doublet in every method.", "ωB97M-V": 0.63, "PBE0-D3(BJ)": 0.83, "r²SCAN-D4": 0.98, "B2GP-PLYP-D3(BJ)": 0.66, "CCSD(T)": 0.59}, {"member": "e⁻ + WH2F4 → WHF4⁻ + H", "ωB97M-V": -0.36, "PBE0-D3(BJ)": -0.18, "r²SCAN-D4": 0.17, "B2GP-PLYP-D3(BJ)": -0.25, "CCSD(T)": -0.31}], "agreement": {"margin": 0.05, "all methods": {"on_each_member's_sign": {"agree": 4, "disagree": 1}, "on_each_pair's_order": {"agree": 8, "disagree": 0, "too_close_to_tell": 2}}, "PBE0-D3(BJ) against ωB97M-V": {"on_each_member's_sign": {"agree": 5, "disagree": 0}, "on_each_pair's_order": {"agree": 9, "disagree": 0, "too_close_to_tell": 1}, "mean_difference": 0.126, "mean_absolute_difference_as_percent_of_the_mean_size": 9.6, "mean_absolute_difference_in_changes_between_members_as_percent_of_their_mean_size": 7.1}, "r²SCAN-D4 against ωB97M-V": {"on_each_member's_sign": {"agree": 4, "disagree": 1}, "on_each_pair's_order": {"agree": 8, "disagree": 0, "too_close_to_tell": 2}, "mean_difference": 0.292, "mean_absolute_difference_as_percent_of_the_mean_size": 22.3, "mean_absolute_difference_in_changes_between_members_as_percent_of_their_mean_size": 16.7}, "B2GP-PLYP-D3(BJ) against ωB97M-V": {"on_each_member's_sign": {"agree": 5, "disagree": 0}, "on_each_pair's_order": {"agree": 9, "disagree": 0, "too_close_to_tell": 1}, "mean_difference": 0.042, "mean_absolute_difference_as_percent_of_the_mean_size": 5.0, "mean_absolute_difference_in_changes_between_members_as_percent_of_their_mean_size": 6.6}, "CCSD(T) against ωB97M-V": {"on_each_member's_sign": {"agree": 5, "disagree": 0}, "on_each_pair's_order": {"agree": 8, "disagree": 0, "too_close_to_tell": 2}, "mean_difference": -0.056, "mean_absolute_difference_as_percent_of_the_mean_size": 5.8, "mean_absolute_difference_in_changes_between_members_as_percent_of_their_mean_size": 7.1}}}]}